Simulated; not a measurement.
{"formula": "C4H7N8NaO3", "space_group": "P-1", "property": "Bader charges", "method": {"name": "r²SCAN+rVV10, with Bader's analysis of the density", "program": "our DFT code", "known_error": "In our tests on over 100 crystals, our DFT code's and VASP's mean charges of an element differed by 0.01 e in the median, and by about 0.3 e at most, in perchlorates, where our DFT code's match a calculation with all the electrons."}, "notes": ["Sites are numbered by element in the order of the structure's list, and are given only where an element's atoms differ by 0.05 e or more.", "A Bader charge is not an oxidation state: in a salt it's usually smaller, and in an alloy it also counts how the atoms share the space.", "Our own script averages the atoms' charges, and gives any maximum of the density on a bond between two like atoms of a non-metal or metalloid to those atoms.", "The remaining notes are on the crystal's structure and ground state.", "The gap in r²SCAN+rVV10 is typically 20 to 30% too narrow, by our tests."], "caution": "The crystal's structure or ground state is in some doubt; see the notes after the results.", "structure": {"cell": {"a": 6.288, "b": 7.208, "c": 10.419, "alpha": 109.17, "beta": 101.6, "gamma": 94.66}, "sites": [["Na", "2i", 0.0627, 0.1878, 0.438], ["C", "2i", 0.1807, 0.7347, 0.8356], ["C", "2i", 0.1904, 0.9535, 0.8798], ["C", "2i", 0.2152, 0.6046, 0.9089], ["C", "2i", 0.2837, 0.6306, 0.055], ["O", "2i", 0.1288, 0.0288, 0.7886], ["O", "2i", 0.2497, 0.9505, 0.5161], ["O", "2i", 0.3859, 0.2798, 0.3811], ["N", "2i", 0.1106, 0.4353, 0.681], ["N", "2i", 0.1176, 0.6225, 0.6969], ["N", "2i", 0.168, 0.4224, 0.8081], ["N", "2i", 0.2625, 0.0605, 0.0144], ["N", "2i", 0.2888, 0.4797, 0.1035], ["N", "2i", 0.3512, 0.805, 0.1599], ["N", "2i", 0.3607, 0.5642, 0.241], ["N", "2i", 0.398, 0.759, 0.2747], ["H", "2i", 0.1654, 0.2811, 0.8162], ["H", "2i", 0.2648, 0.2114, 0.0447], ["H", "2i", 0.3096, 0.892, 0.4347], ["H", "2i", 0.3091, -0.0032, 0.0881], ["H", "2i", 0.3938, 0.391, 0.3472], ["H", "2i", 0.3689, 0.0471, 0.5878], ["H", "2i", 0.5355, 0.2569, 0.4044]], "relaxed_in": "r²SCAN+rVV10", "starting_structure": "a measured one from the Crystallography Open Database"}, "values": {"mean_charges_e": {"Na": 0.89, "C": 0.9, "O": -1.26, "N": -0.59, "H": 0.57}, "charges_of_unlike_sites_e": {"C1": 0.48, "C2": 1.59, "C3": 0.48, "C4": 1.06, "N1": -0.1, "N2": -0.64, "N3": -0.85, "N4": -1.37, "N5": -0.72, "N6": -0.71, "N7": -0.15, "N8": -0.21, "H1": 0.56, "H2": 0.51, "H3": 0.61, "H4": 0.52, "H5": 0.62, "H6": 0.61, "H7": 0.59}, "mean_basin_volumes_Å3": {"Na": 8.4, "C": 7.3, "O": 18.8, "N": 13.2, "H": 2.2}}, "ground_state": {"method": "r²SCAN+rVV10", "program": "our DFT code", "energy_above_hull_meV_per_atom": 183, "magnetic_order": "none"}, "notes_on_the_results": {"notes": ["The remaining notes are on the crystal's structure and ground state.", "The crystal's relaxation moved far from the starting structure.", "Its volume ends 9% smaller and its cell's a ends 7% shorter than in the measured structure from which it began. The calculation leaves out thermal and zero-point expansion."]}, "run_times": {"this_property": ["Our DFT code, r²SCAN+rVV10 single point with Bader charges (46 atoms, 96 k-points): 31 s on 16 vCPUs (AMD EPYC)."]}}